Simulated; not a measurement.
{"formula": "GeP3", "space_group": "R-3m", "property": "Bader charges", "method": {"name": "r²SCAN, with Bader's analysis of the density", "program": "our DFT code", "known_error": "In our tests on over 100 crystals, our DFT code's and VASP's mean charges of an element differed by 0.01 e in the median, and by about 0.3 e at most, in perchlorates, where our DFT code's match a calculation with all the electrons."}, "notes": ["A Bader charge is not an oxidation state: in a salt it's usually smaller, and in an alloy it also counts how the atoms share the space.", "Our own script averages the atoms' charges, and gives any maximum of the density on a bond between two like atoms of a non-metal or metalloid to those atoms.", "Electrons between the atoms, as in an electride, count as an atom's unless the density has a maximum there."], "values": {"mean_charges_e": {"Ge": 0.59, "P": -0.2}, "mean_basin_volumes_Å3": {"Ge": 16.5, "P": 18.7}}, "structure": {"cell": {"a": 7.065, "c": 10.092}, "sites": [["Ge", "6c", 0, 0, 0.2362], ["P", "18h", 0.1589, 0.8411, 0.5526]], "relaxed_in": "r²SCAN", "starting_structure": "a measured one from the Crystallography Open Database"}, "ground_state": {"method": "r²SCAN", "program": "our DFT code", "energy_above_hull_meV_per_atom": 50, "magnetic_order": "none"}, "run_times": {"this_property": ["Our DFT code, r²SCAN single point with Bader charges (8 atoms, 720 k-points): 9 s on 4 vCPUs (AMD EPYC)."]}}